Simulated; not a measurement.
{"formula": "CsAsF6", "space_group": "R-3", "property": "lattice thermal conductivity", "of": {"temperature_K": 300}, "method": {"name": "the phonons' Boltzmann equation with three-phonon, four-phonon and isotope scattering, and wave-like tunnelling between branches, on forces from r²SCAN", "program": "The DFT code, phono3py 4.13 and FourPhonon 1.3, with our own scripts for the force constants", "known_error": "In our tests near 300 K, some in PBEsol, crystals that were too anharmonic for this method or had imaginary modes came out at 0.3 to 4 times the measured value."}, "notes": ["The crystal is taken as perfectly ordered, and any mixing of its elements on one kind of site, as in a solid solution, would usually lower the conductivity, and greatly if their masses differ widely.", "Wavevectors q are in the reciprocal axes of the conventional cell.", "The remaining notes are on the crystal's structure and ground state.", "The gap of a halide in r²SCAN is typically 25 to 35% too narrow, by our tests."], "caution": "Some of these results are doubtful; see the notes after them.", "values": {"conductivity_W_per_m_K": null}, "structure": {"cell": {"a": 7.707, "c": 7.913}, "sites": [["Cs", "3a", 0, 0, 0], ["As", "3b", 0, 0, 0.5], ["F", "18f", 0.0512, 0.204, 0.6279]], "relaxed_in": "r²SCAN", "starting_structure": "a calculated one from the Materials Project"}, "ground_state": {"method": "r²SCAN", "program": "dft", "energy_above_hull_meV_per_atom": 0, "magnetic_order": "none"}, "notes_on_the_results": {"notes": ["The conductivity isn't settled, since at 300 K the calculated widths of its phonons are on average 27.3% of their frequencies, counting none as over 100%, and we trust this perturbation theory only up to 8%. Without four-phonon scattering, whose calculated rates are unsure once they are so high, the mean width would be 2.2%. The fitted force constants give no imaginary phonon.", "The solution itself came to 0.63 W/(m K), as a mean over directions. That and the figures below may be far off, and count as no values. In our tests, crystals that were too anharmonic mostly came out at 0.4 to 0.9 times their measured conductivities, but CuI at 4 times. The force constants were fitted to the forces in 170 randomly displaced supercells, with Born charges found by perturbation theory with r²SCAN.", "By direction, the solution came to 0.52 W/(m K) in the plane of a and b, and 0.84 along c.", "The heat capacity is 1.95 MJ/(m³ K). In displacements as large as classical thermal motion's, the cubic forces are 16% of the harmonic ones. The strongest bonds set that figure, which says little of a loosely held atom. Over all the modes, most of which carry little heat, the phonons' widths are on average 27.3% of their frequencies, and would be 2.2% without four-phonon scattering. Four-phonon collisions make 56% of the scattering of those that carry the heat.", "Half of the heat is carried by phonons below 29 cm⁻¹, and nine tenths below 387, in a spectrum that reaches 720 and whose widest gap runs from 410 to 557. Half is carried by free paths of over 2.3 nm, in modes that hold 2.2% of the heat capacity. Half is carried by phonons that are faster than 1.7 km/s, and half by those that live longer than 1.7 ps. These medians follow whichever modes still carry the heat, so more scattering can raise them.", "By frequency, in steps of 50 cm⁻¹ from zero, the shares of the heat are 75, 5, 0, 0, 0, 0, 0 and 16%, with 4% above 400. By branch, counted from the lowest at each wavevector, the first 6 carry 40, 20, 16, 1, 0 and 0%, and the other 18 together 22%.", "These are the 8 modes with the largest shares of the heat on this mesh of 1,701 wavevectors, each with its number of equivalent wavevectors, its frequency, speed and lifetime, and their joint share: branch 2 at q = (1/9, 0, 0), ×6, 9 cm⁻¹, 1.6 km/s, 12 ps, 2.2%; branch 3 at q = (1/9, 0, 0), ×6, 15 cm⁻¹, 2.6 km/s, 3.7 ps, 1.8%; branch 1 at q = (0, 1/9, 1/7), ×6, 11 cm⁻¹, 1.7 km/s, 9.0 ps, 1.6%; branch 3 at q = (1/9, 0, 1/7), ×6, 19 cm⁻¹, 2.5 km/s, 3.9 ps, 1.6%; branch 3 at q = (0, 1/9, 1/7), ×6, 19 cm⁻¹, 2.6 km/s, 2.9 ps, 1.3%; branch 1 at q = (1/9, 0, 0), ×6, 4 cm⁻¹, 0.67 km/s, 38 ps, 1.2%; branch 1 at q = (1/9, 0, 1/7), ×6, 9 cm⁻¹, 1.5 km/s, 6.3 ps, 1.0%; branch 2 at q = (0, 1/9, 1/7), ×6, 14 cm⁻¹, 2.1 km/s, 2.9 ps, 0.8%. The modes nearest Γ also stand for the longer waves that the mesh misses, so their shares, and those of the lowest frequencies, depend on the mesh. The four-phonon rates are sampled at random, so the lifetime and share of a mode that is scattered mostly that way can be far off.", "It would be the same with one isotope of each element, and the same by relaxation times. Tunnelling between modes gives 59% of it, or 0.37 W/(m K), which is left out of the shares of the heat above. Our own correction for the longest sound waves, which phono3py's mesh samples poorly, gives 3% of the conductivity. In grains of 100 nm, whose walls scatter every phonon, it is 0.62 W/(m K), or 98% as much. Of the heat in those grains, tunnelling aside, half is carried below 30 cm⁻¹ and nine tenths below 388, and the lowest three branches carry 76%. With the bulk crystal's tunnelling, the conductivity within such a grain is 0.51 W/(m K) along a, 0.51 along b and 0.82 along c. Tunnelling isn't calculated again for the mean values with one isotope of each element and in grains, but is held at 0.37 W/(m K). No value is given without four-phonon scattering, since it came out over three times as high or unphysical, as can happen where a mode has almost no three-phonon decay on the mesh.", "By the fitted force constants, the lowest optical mode at Γ is 67 cm⁻¹, moving the atoms mostly perpendicular to c, with 100% of its kinetic energy on F; and the lowest mode of the waves that double the cell, at q = (0, 1/2, 1), is 20 cm⁻¹, moving the atoms mostly along c, with 41% of its kinetic energy on Cs, 35% on F and 24% on As. Under 40 cm⁻¹ the fit can be off by tens of cm⁻¹, and can hide a weak instability.", "At 300 K its phonons are strongly damped. Heat then also shifts their frequencies, which is left out, and can change the value by a third or more.", "A separate calculation of its harmonic spectrum, by frozen waves, found no imaginary mode at its own wavevectors."]}, "run_times": {"this_property": ["Drawing of randomly displaced supercells: 2 s on 4 vCPUs (AMD EPYC).", "r²SCAN single point, 172 runs: from 7 s (32 atoms, 4 k-points) to 29 s (40 atoms, 9 k-points) on 4 vCPUs (AMD EPYC), summing to 43 min.", "r²SCAN single point, 2 runs (40 atoms, 12 k-points): 11 to 12 s each on 16 vCPUs (AMD EPYC).", "r²SCAN DFPT permittivity and Born charges with their ground state (8 atoms, 81 k-points, further k-points of its own for the field's response): 7 s on 16 vCPUs (AMD EPYC).", "phono3py and FourPhonon, phonon Boltzmann transport with three-phonon scattering and randomly sampled four-phonon processes, after a fit of force constants to given forces (8 atoms, 1,701 three-phonon q-points): 5.9 min on 16 vCPUs (AMD EPYC).", "Together these used 4.6 vCPU-hours."]}}